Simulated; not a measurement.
{"formula": "Ca5SnBr12", "space_group": "C2/m", "property": "spin–orbit splittings at the band edges", "method": {"name": "r²SCAN with spin–orbit coupling", "program": "dft", "known_error": "In our tests on 11 semiconductors with no atom heavier than tellurium, r²SCAN's split-off energies were typically 5% under the measured ones (in Carrier and Wei, arXiv:cond-mat/0403409), while its gaps are usually too narrow, and its spin splittings have had only one test against measurement (Sakano et al., arXiv:1205.3005)."}, "notes": ["The bands, and so the gap, were made self-consistent with spin–orbit coupling, with no atom moved.", "The crystal has an inversion, which with time reversal keeps every level twofold, so no band's spins are split.", "Coordinates of k are in the reciprocal axes of the conventional cell.", "The remaining notes are on the crystal's structure and ground state.", "The gap of a halide in r²SCAN+rVV10 is typically 25 to 35% too narrow, by our tests."], "structure": {"cell": {"a": 7.356, "b": 12.742, "c": 12.708, "beta": 101.12}, "sites": [["Ca", "2a", 0, 0, 0], ["Ca", "4g", 0, 0.3335, 0], ["Ca", "4h", 0, 0.1667, 0.5], ["Sn", "2d", 0, 0.5, 0.5], ["Br", "4i", 0.1996, 0, 0.6272], ["Br", "4i", 0.3749, 0, 0.1246], ["Br", "8j", 0.1254, 0.1666, 0.8762], ["Br", "8j", 0.2138, 0.3286, 0.6273]], "relaxed_in": "r²SCAN+rVV10", "starting_structure": "a calculated one from the Alexandria database"}, "values": {"r²SCAN_gap_without_the_coupling_eV": 3.68, "r²SCAN_gap_with_the_coupling_eV": 3.61, "valence_top_at": "zone-boundary point k = (0, 0, 0.5)", "conduction_bottom_at": "zone-boundary point k = (0, 0, 0.5)", "valence_spin_splitting_meV": 0, "valence_spin_splitting_coefficient_α_eV_Å": 0, "conduction_spin_splitting_meV": 0, "conduction_spin_splitting_coefficient_α_eV_Å": 0}, "ground_state": {"method": "r²SCAN+rVV10", "program": "dft", "energy_above_hull_meV_per_atom": 7, "magnetic_order": "none"}, "notes_on_the_results": {"notes": ["Without the coupling, neither edge is a threefold level that lies clear of the other bands, so no split-off energy is given."]}, "run_times": {"this_property": ["r²SCAN single point (18 atoms, 18 k-points): 10 s on 4 vCPUs (Intel Xeon).", "r²SCAN single point (18 atoms, 75 k-points): 10 s on 16 vCPUs (Intel Xeon).", "r²SCAN single point with band energies, 3 runs (18 atoms, 18 k-points): from 12 s (bands at 56 k-points) to 18 s (bands at 34 k-points) on 16 vCPUs, summing to 46 s.", "r²SCAN+SOC single point with band energies (18 atoms, 18 k-points, with a search for the band edges over many further k-points): 35 s on 16 vCPUs (Intel Xeon).", "Together these used 25 vCPU-minutes."]}}